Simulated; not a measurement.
{"formula": "MgHg2Cd2Se5", "space_group": "I-4m2", "property": "band gap under pressure", "method": {"name": "r²SCAN+rVV10, from cells of slightly less and more volume with the shape and atoms relaxed, at 0 K", "program": "dft", "known_error": "In our tests of r²SCAN on nine mostly stiff crystals without moments, the gap's dE/d ln V was on average 1.0 eV from the measured one and its dE/dP 7 meV per GPa, though a soft crystal's error per GPa can be many times that."}, "notes": ["The slopes leave out spin–orbit coupling, which can change them.", "The remaining notes are on the crystal's structure and ground state.", "Without spin–orbit coupling, a narrow gap in r²SCAN+rVV10 of a compound of Sb, Te, Hg or Tl can be too wide as well as too narrow."], "structure": {"cell": {"a": 4.307, "c": 30.347}, "sites": [["Mg", "2a", 0, 0, 0], ["Hg", "4e", 0, 0, 0.1987], ["Cd", "4e", 0, 0, 0.403], ["Se", "2c", 0, 0.5, 0.25], ["Se", "4f", 0, 0.5, 0.0463], ["Se", "4f", 0, 0.5, 0.6473]], "relaxed_in": "r²SCAN+rVV10", "starting_structure": "a calculated one, made by putting other elements into a structure from the Materials Project or the Crystallography Open Database and relaxing it with the learned potential PET-OMat"}, "values": {"gap_slope_with_pressure_meV_per_GPa": 34.0, "gap_slope_with_log_volume_eV": -1.8, "least_direct_gap_slope_with_log_volume_eV": -1.8, "hydrostatic_bulk_modulus_GPa": 53.0}, "ground_state": {"method": "r²SCAN+rVV10", "program": "dft", "energy_above_hull_meV_per_atom": 19, "band_gap_eV": 0.5, "band_gap_with_spin_orbit_eV": 0.41, "magnetic_order": "none"}, "notes_on_the_results": {"notes": ["With 2% less and more volume (steps of 0.02 in ln V), and the shape and atoms relaxed, the pressure changes by +1.11 and −1.01 GPa, which is a bulk modulus of 53.0 GPa. Each 1% of volume changes a by 0.32% and c by 0.35%.", "The r²SCAN+rVV10 gap changes by +36 meV when squeezed and by −36 meV when stretched, so dE/d ln V is −1.80 eV and dE/dP is 34.0 meV per GPa.", "The gap stays direct, so the least direct gap has nearly the same slope."]}, "run_times": {"this_property": ["r²SCAN+rVV10 relaxation in a fixed cell, 5 runs (10 atoms, 144 k-points): from 20 s (2 steps) to 55 s (3 steps) on 16 vCPUs, summing to 2.9 min.", "r²SCAN+rVV10 single point with band energies, 3 runs (10 atoms, 81 k-points, bands at 34 k-points): 40 to 74 s each on 4 vCPUs, summing to 3.0 min.", "Together these used 59 vCPU-minutes."]}}